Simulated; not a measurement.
{"formula": "ZrIrGa", "space_group": "P-62m", "property": "Mössbauer parameters", "of": {"nucleus": "193Ir"}, "method": {"name": "r²SCAN", "program": "dft", "known_error": "These runs use's own PAW data, which differ from the ground state's."}, "notes": ["Spin–orbit coupling is left out, which can move the gradients at and beside Ir. In our tests it moved some heavy elements' by next to nothing, and Bi's in Bi₂Se₃ by over half."], "structure": {"cell": {"a": 7.205, "c": 3.435}, "sites": [["Zr", "3f", 0.3968, 0, 0], ["Ir", "1a", 0, 0, 0], ["Ir", "2d", "1/3", "2/3", 0.5], ["Ga", "3g", 0.7326, 0, 0.5]], "relaxed_in": "r²SCAN", "starting_structure": "a calculated one from the Alexandria database"}, "values": {"sites": {"Ir1": {"isomer_shift_mm_per_s": 0.58, "quadrupole_splitting_mm_per_s": 4.84, "Vzz_1e21_V_per_m2": 31.4, "asymmetry": 0, "Vzz_axis": "along c"}, "Ir2": {"isomer_shift_mm_per_s": 1.55, "quadrupole_splitting_mm_per_s": 6.16, "Vzz_1e21_V_per_m2": 40.0, "asymmetry": 0, "Vzz_axis": "along c"}}, "mean_isomer_shift_mm_per_s": 1.23}, "ground_state": {"method": "r²SCAN", "program": "dft", "energy_above_hull_meV_per_atom": 0, "magnetic_order": "none"}, "notes_on_the_results": {"notes": ["The parameters are for atoms at rest. Velocities are for the γ ray of 73 keV. The splitting has the sign of eQVzz, for the ground level's tabulated quadrupole moment Q of +751 mb (Stone, IAEA, INDC(NDS)-0833, 2021). A site's number counts its element's sites in the structure's order.", "By Löwdin's projections in the DFT code, Ir1's d orbitals hold 8.06 electrons, and dxy + dx²−y² − (dxz + dyz)/2 − dz² is 0.00, with z along the axis of Vzz; Ir2's d orbitals hold 8.02 electrons, and dxy + dx²−y² − (dxz + dyz)/2 − dz² is +0.01, with z along the axis of Vzz. These counts move charge from anions to cations, so they compare only between sites with like neighbours, and to about 0.03 electron. A positive imbalance makes Vzz more positive, but uneven p orbitals, which aren't counted, often outweigh it.", "The isomer shift is against Ir metal, from the density at the nucleus by a straight line that is fitted to the measured shifts of 7 sites. So few sites make the known error itself unsure, and five of them are complex ions, which we calculated in salts of our own choice."]}, "run_times": {"this_property": ["r²SCAN single point with electric field gradients (9 atoms, 3,456 k-points): 58 s on 4 vCPUs (Intel Xeon).", "r²SCAN single point with electric field gradients on a coarser k-mesh as a check (9 atoms, 1,539 k-points): 79 s on 4 vCPUs (Intel Xeon).", "r²SCAN single point (9 atoms, 686 k-points): 23 s on 4 vCPUs (AMD EPYC).", "Together these used 11 vCPU-minutes."]}}